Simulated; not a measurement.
{"formula": "LiCaBi", "space_group": "Pnma", "property": "orbital make-up of the electronic states", "method": {"name": "r²SCAN+rVV10, with Löwdin's projections of the states", "program": "our DFT code", "known_error": "In our tests on 61 crystals, our DFT code and VASP agreed within 0.05 eV on a centre and 1 point on a share nine times in ten, but another choice of orbitals often changes a share by 10 to 60% of itself, and typically moves a centre by 0.1 eV, or by 0.3 for an early metal's d and 0.7 for a metal's p."}, "notes": ["Our DFT code projects the states on free atoms' orbitals, made orthogonal by Löwdin's method, and our own script averages over energy, so counts and shares are approximate.", "A shell's centre is the mean energy of the middle 80% of its filled states, over all its element's atoms, and its marks are the means around their 10% and 90% points. Its count includes its share of the bonds, so a formally empty shell has one too.", "Energies are from the valence-band top, and states are counted down to −17 eV. A shell may have gaps between its marks, so its centre is a mean and needn't be a level. Weight in a distant band can pull a mark far out, and the centre too.", "The shares of the highest filled and the lowest empty state are means over any states that are degenerate with them. Those within 0.3 eV can differ, since a flatter band nearby can outweigh that state.", "The rest of the states lies in shells that aren't named, such as most elements' outer s, or in no orbital, as between the atoms. Most metals' empty p shells aren't projected on, so their neighbours' counts and shares take in part of that weight.", "The empty d shell of Ca is projected on for the shares, and not for the counts.", "The d shell of Ca is wide enough to take in part of the neighbours' states, so its weight in the filled states can be too high.", "These states are calculated without spin–orbit coupling, which would split Bi 6p, and could mix or swap the make-up of the band edges.", "The remaining notes are on the crystal's structure and ground state.", "The ground state's two gaps alone don't show whether spin–orbit coupling has inverted the bands.", "Without spin–orbit coupling, the gap in r²SCAN+rVV10 of a compound of Pb, Bi or Po can be far wider than the real one, as it is in PbTe and Bi₂Te₃.", "With spin–orbit coupling a gap in r²SCAN+rVV10 is usually too narrow, unless the bands are inverted, so it needn't be nearer the real one than the gap without."], "values": {"filled_shells": {"Bi 6s": {"electrons_per_atom": 1.8, "centre_eV": -10.63, "lower_mark_eV": -10.9, "upper_mark_eV": -9.8}, "Bi 6p": {"electrons_per_atom": 4.9, "centre_eV": -2.08, "lower_mark_eV": -3.4, "upper_mark_eV": -1.1}}, "shares_within_0.3_eV_of_the_valence_band_top_percent": {"Bi 6p": 86, "Ca 3d": 12, "the rest": 2}, "shares_within_0.3_eV_of_the_conduction_band_bottom_percent": {"Ca 3d": 72, "Bi 6p": 2, "Bi 6s": 1, "the rest": 25}, "shares_of_the_highest_filled_state_percent": {"Bi 6p": 91, "Ca 3d": 7, "Bi 6s": 1, "the rest": 1}, "shares_of_the_lowest_empty_state_percent": {"Ca 3d": 73, "Bi 6s": 1, "the rest": 27}}, "structure": {"cell": {"a": 7.752, "b": 4.698, "c": 8.441}, "sites": [["Li", "4c", 0.1513, 0.25, 0.072], ["Ca", "4c", 0.0105, 0.25, 0.7026], ["Bi", "4c", 0.2679, 0.25, 0.4001]], "relaxed_in": "r²SCAN+rVV10", "starting_structure": "a calculated one from the Materials Project"}, "ground_state": {"method": "r²SCAN+rVV10", "program": "our DFT code", "energy_above_hull_meV_per_atom": 0, "magnetic_order": "none"}, "run_times": {"this_property": ["Our DFT code, r²SCAN+rVV10 single point with density of states, 2 runs (12 atoms, 96 k-points, 588-point k-mesh for the density of states): 22 to 24 s each on 16 vCPUs (AMD EPYC).", "Of these, the runs added for the analysis of the shells (methods run: r²SCAN+rVV10) used 6.4 vCPU-minutes.", "Of these, the runs added for the analysis of the band edges (methods run: r²SCAN+rVV10) used 5.9 vCPU-minutes.", "A calculation may also rest on runs that weren't added for it."]}}